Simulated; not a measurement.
{"formula": "MoCr2Ni9", "space_group": "P4/mmm", "property": "magnetic ground state among collinear orders", "method": {"name": "r²SCAN", "program": "dft", "known_error": "On metals of V to Ni other than oxides and halides in our tests, it told rightly whether a magnet has a net moment or is an antiferromagnet in 82 of 96, made strong magnets' net moments 14% too large on average, and gave moments to 13 of 22 that have no magnetic order. Its competing phases and elements may have used any of our builds. Put on one zero, their energies agreed within 0.13 meV per atom in nine of ten, but about one magnetic run in fifty ended in another state."}, "notes": ["The moments are spins alone, and a site's is that within a sphere whose radius is about 0.4 of its atom's shortest bond.", "A label such as Ni2 counts that element's sites, in the structure's order.", "The polarisation is averaged over about 0.1 eV.", "Moments that are too large can reverse the polarisation's sign, as they do in iron.", "r²SCAN puts the magnetic metals Cr, Fe and Co too low in energy beside many of their compounds, so one that has been made can seem unstable, most of all where that element is among its competing phases.", "In our tests r²SCAN made most magnetic metals' net moments too large, a few by over half. A weak moment can be several times too large, and even a large one may not be real."], "caution": "Some of these results are doubtful; see the notes after them.", "structure": {"cell": {"a": 3.562, "c": 10.655}, "sites": [["Mo", "1a", 0, 0, 0], ["Cr", "2g", 0, 0, 0.3391], ["Ni", "1c", 0.5, 0.5, 0], ["Ni", "2e", 0, 0.5, 0.5], ["Ni", "2h", 0.5, 0.5, 0.3329], ["Ni", "4i", 0, 0.5, 0.1661]], "relaxed_in": "r²SCAN", "starting_structure": "a calculated one from the Alexandria database"}, "values": {"magnetic_order": "ferromagnetic", "kind_of_order_is_decided_in_this_method": true, "net_moment_μB_per_formula_unit": 6.31, "magnetisation_T": 0.54, "site_moments_μB": {"Mo": 0.27, "Cr": 2.78, "Ni2": -0.12, "Ni3": -0.05, "Ni4": 0.09}, "spin_polarisation_at_fermi_level_percent": 88, "list_of_orders": [{"order": "parallel spins", "energy_meV_per_magnetic_atom": 0}, {"order": "spins opposed in none of the Cr–Cr pairs at 3.43 Å, none at 3.56 Å and all at 7.23 Å", "energy_meV_per_magnetic_atom": 23}, {"order": "spins opposed in all of the Cr–Cr pairs at 3.43 Å, all at 3.56 Å and all at 7.23 Å", "energy_meV_per_magnetic_atom": 49}, {"order": "spins opposed in all of the Cr–Cr pairs at 3.43 Å, all at 3.56 Å and none at 7.23 Å", "energy_meV_per_magnetic_atom": 50}]}, "ground_state": {"method": "r²SCAN", "program": "dft", "energy_above_hull_meV_per_atom": 41}, "notes_on_the_results": {"notes": ["By their coarse meshes of k-points, the list's energies can be several meV off.", "This is the lowest state found from 14 collinear starts. The list's distances and energies, per Cr, are from rougher runs with fewer k-points, on the structure relaxed from parallel spins. With the two compared states relaxed and with the full k-points, the best other state lies 17.5 meV per Cr higher. The list leaves out further states, from +82 up."]}}